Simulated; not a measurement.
{"formula": "Ba2Ag3In5", "space_group": "P-4m2", "property": "electric field gradients and quadrupole couplings", "method": {"name": "r²SCAN", "program": "dft", "known_error": "In our tests on 74 crystals, 83 quadrupole couplings of various elements lay typically 10% from the measured ones, and within 25% four times in five, though small ones can be far off."}, "notes": ["The gradients are for atoms at rest. Vzz is the tensor's principal value of largest size. A coupling is the size of eQVzz/h, for the isotope's tabulated quadrupole moment Q (Stone, IAEA, INDC(NDS)-0833, 2021). A site's number counts its element's sites in the structure's order.", "Spin–orbit coupling is left out, which can move the gradients at and beside In. In our tests it moved some heavy elements' by next to nothing, and Bi's in Bi₂Se₃ by over half."], "caution": "Some of these results are doubtful; see the notes after them.", "structure": {"cell": {"a": 4.885, "c": 11.698}, "sites": [["Ba", "2g", 0, 0.5, 0.2415], ["Ag", "1a", 0, 0, 0], ["Ag", "2g", 0, 0.5, 0.8827], ["In", "1b", 0.5, 0.5, 0], ["In", "1c", 0.5, 0.5, 0.5], ["In", "1d", 0, 0, 0.5], ["In", "2g", 0, 0.5, 0.6482]], "relaxed_in": "r²SCAN", "starting_structure": "a calculated one from the Alexandria database"}, "values": {"sites": {"Ba": {"Vzz_1e21_V_per_m2": -3.61, "asymmetry": 0.29, "isotope": "137Ba", "quadrupole_coupling_size_MHz": 20.6, "highest_NQR_line_MHz": 10.4}, "Ag1": {"Vzz_1e21_V_per_m2": 8.55, "asymmetry": 0.0}, "Ag2": {"Vzz_1e21_V_per_m2": 5.22, "asymmetry": 0.51}, "In1": {"Vzz_1e21_V_per_m2": -2.81, "asymmetry": 0.0, "Vzz_axis": "along c", "isotope": "115In", "quadrupole_coupling_size_MHz": 52.5, "highest_NQR_line_MHz": 8.75}, "In2": {"Vzz_1e21_V_per_m2": -8.88, "asymmetry": 0.0, "Vzz_axis": "along c", "isotope": "115In", "quadrupole_coupling_size_MHz": 166, "highest_NQR_line_MHz": 27.6}, "In3": {"Vzz_1e21_V_per_m2": -8.84, "asymmetry": 0.0, "Vzz_axis": "along c", "isotope": "115In", "quadrupole_coupling_size_MHz": 165, "highest_NQR_line_MHz": 27.5}, "In4": {"Vzz_1e21_V_per_m2": -3.08, "asymmetry": 0.07, "Vzz_axis": "along c (towards a neighbouring Ag)", "isotope": "115In", "quadrupole_coupling_size_MHz": 57.5, "highest_NQR_line_MHz": 9.57}}}, "ground_state": {"method": "r²SCAN", "program": "dft", "energy_above_hull_meV_per_atom": 37, "magnetic_order": "none"}, "notes_on_the_results": {"notes": ["At In1, a coarser mesh of k-points changes the gradient by 5%.", "At In4, a coarser mesh of k-points changes the gradient by 8%.", "By Löwdin's projections, In2's p orbital along the axis of Vzz holds 0.75 electrons, and the two across it 0.60 each on average; In3's p orbital along the axis of Vzz holds 0.75 electrons, and the two across it 0.60 each on average; In4's p orbital along the axis of Vzz holds 0.80 electrons, and the two across it 0.71 each on average. These counts move charge from anions to cations, so they compare only between sites with like neighbours, and to about 0.03 electron. In our tests an imbalance of under 0.2 electron followed the gradient poorly.", "At Ba, Ag1 and Ag2, a coarser mesh of k-points may change the gradient by up to a quarter, or by 0.04 × 10²¹ V/m² where it is small.", "The remaining notes are on the crystal's structure and ground state.", "Another structure of this formula, one from Alexandria in space group Ibam, lies 18 meV per atom below the crystal."]}, "run_times": {"this_property": ["r²SCAN single point with electric field gradients (10 atoms, 1,440 k-points): 45 s on 16 vCPUs (Intel Xeon).", "r²SCAN single point with electric field gradients (10 atoms, 648 k-points): 69 s on 4 vCPUs (Intel Xeon).", "r²SCAN single point (10 atoms, 294 k-points): 57 s on 4 vCPUs (Intel Xeon).", "Together these used 20 vCPU-minutes."]}}